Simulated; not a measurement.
{"formula": "C14H11EuN2O11", "space_group": "P-1", "property": "refractive index and optical absorption", "method": {"name": "r²SCAN+rVV10 by independent particles, moved to HSE06's gap, without excitons, local fields, phonons or spin–orbit coupling", "program": "dft", "known_error": "We have no test on magnets, and in our tests on 54 other crystals with direct gaps over 1.2 eV, it missed the refractive index measured below the gap by 3% on average."}, "notes": ["Spin–orbit coupling, which is left out, splits a partly filled f shell, and may change the gap and this spectrum markedly.", "The onsets share the error of HSE06's gap. We have no test on trivalent europium, whose empty 4f level may set the gap, and in our tests on three chalcogenides of divalent europium, whose gaps start from 4f levels, HSE06 was 1 to 1.5 eV narrower than the measured gap.", "Coordinates of k are in the reciprocal axes of the conventional cell.", "The remaining notes are on the crystal's structure and ground state.", "r²SCAN puts Eu's filled 4f levels too high, which narrows the gap of a compound of divalent Eu or closes it, and its volume can be 5% too small. It also binds trivalent Eu too weakly, by about 0.6 eV for each Eu atom beyond its usual error, in our test against measurement.", "Beside the open 4f shell of trivalent Ce, Eu or Yb, the gap in r²SCAN+rVV10 usually opens at the 4f levels, and was 4 to 8 times too narrow in our tests on five oxides.", "r²SCAN+rVV10 can choose the wrong magnetic order, or give one to a crystal that really has none."], "caution": "The crystal's structure or ground state is in some doubt; see the notes after the results.", "values": {"refractive_index_at_long_wavelengths": 1.74, "electronic_permittivity": 3.04, "refractive_index_at_589_nm": 1.78, "refractive_index_at_589_nm_by_polarisation": {"at 23° from c": 1.54, "at 19° from b": 1.85, "at 27° from a": 1.95}, "birefringence_at_long_wavelengths": 0.363, "birefringence_at_589_nm": 0.406, "abbe_number": 18, "onset_of_direct_absorption_at_1_per_μm_eV": 2.89, "onset_above_band_gap_eV": 0.02, "onset_of_direct_absorption_at_10_per_μm_eV": 5.28, "direct_absorption_at_589_nm_per_μm": 0, "efficiency_of_an_ideal_solar_cell_0.5_μm_thick_by_direct_absorption_percent": 5.3}, "structure": {"cell": {"a": 8.987, "b": 9.254, "c": 9.188, "alpha": 85.96, "beta": 90.05, "gamma": 85.15}, "sites": [["N", "2i", 0.1243, 0.1658, 0.1656], ["N", "2i", 0.135, 0.8787, 0.724], ["H", "2i", 0.0153, 0.6636, 0.526], ["H", "2i", 0.132, 0.4026, 0.4152], ["H", "2i", 0.3031, 0.245, 0.6788], ["H", "2i", 0.3225, 0.6727, 0.0614], ["H", "2i", 0.3231, 0.5865, 0.3315], ["H", "2i", 0.3142, 0.5068, 0.5381], ["H", "2i", 0.4016, 0.3865, 0.4449], ["H", "2i", 0.4185, 0.6471, 0.9263], ["H", "2i", 0.4368, 0.024, 0.5828], ["H", "2i", 0.461, 0.883, 0.1829], ["H", "2i", 0.4926, 0.1433, 0.1002], ["Eu", "2i", 0.0903, 0.6283, 0.8489], ["C", "2i", 0.0535, 0.2663, 0.8261], ["C", "2i", 0.0532, 0.9991, 0.7588], ["C", "2i", 0.1044, 0.0275, 0.2071], ["C", "2i", 0.1172, 0.1332, 0.7549], ["C", "2i", 0.2227, 0.7788, 0.3028], ["C", "2i", 0.2282, 0.9236, 0.2226], ["C", "2i", 0.2557, 0.141, 0.6884], ["C", "2i", 0.26, 0.2062, 0.1332], ["C", "2i", 0.2715, 0.3666, 0.0988], ["C", "2i", 0.2699, 0.8868, 0.6656], ["C", "2i", 0.3309, 0.0184, 0.6372], ["C", "2i", 0.3517, 0.7449, 0.6298], ["C", "2i", 0.3669, 0.9642, 0.1768], ["C", "2i", 0.3848, 0.1074, 0.1315], ["O", "2i", 0.0363, 0.3695, 0.3866], ["O", "2i", 0.0429, 0.7493, 0.0766], ["O", "2i", 0.1081, 0.3833, 0.7859], ["O", "2i", 0.1365, 0.7595, 0.4035], ["O", "2i", 0.1473, 0.4444, 0.0741], ["O", "2i", 0.2937, 0.6294, 0.6757], ["O", "2i", 0.3143, 0.4605, 0.4446], ["O", "2i", 0.3246, 0.6796, 0.2625], ["O", "2i", 0.3235, 0.6961, 0.9565], ["O", "2i", 0.3955, 0.4141, 0.0976], ["O", "2i", 0.4682, 0.7505, 0.5571]], "relaxed_in": "r²SCAN+rVV10", "starting_structure": "a measured one from the Crystallography Open Database"}, "ground_state": {"method": "r²SCAN+rVV10", "program": "dft", "energy_above_hull_meV_per_atom": 160, "magnetic_order": "ferromagnetic", "kind_of_order_is_decided_in_this_method": false}, "notes_on_the_results": {"notes": ["Every transition is moved up by 2.23 eV, which makes the least direct gap 2.87 eV, as in HSE06. That is also its band gap.", "The transition across r²SCAN+rVV10's least direct gap, at the zone-boundary point k = (0.5, 0.5, 0.5), is forbidden or nearly so: its Kane energy 2|p|²/m is under 0.01 eV. The first transition at that point whose mean Kane energy is 1 eV or more lies 2.90 eV higher.", "The polarisations' onsets lie close together: their spread, from where one reaches 1 per μm to where all do, is 0.05 eV.", "Up to 10 eV, the mean ε₂, smoothed by 0.1 eV, has 5 peaks, of which the lowest in energy and the most prominent are 0.62 at 3.3 eV, 3.9 at 6.1 eV, 1.4 at 8.7 eV and 1.5 at 9.4 eV.", "The mean indices, the absorption, its onsets and the efficiency are from n and k averaged over the three principal polarisations, whose permittivities are the eigenvalues of the complex tensor. The electronic permittivity is the mean of those eigenvalues in the static limit, and so needn't be the mean index squared.", "Sunlight (AM1.5G) offers 2.6 mA/cm² above the band gap of 2.87 eV, of which a film 500 nm thick on a mirror, with no reflection at its front, absorbs 2.3. With only the radiative loss of a perfect absorber with that gap, a film's efficiency would be 5.3%. That is as uncertain as the absorption near the edge.", "The shift exceeds the gap that it corrects, so the strength of the absorption near the edge is uncertain. Where that absorption is strong, the index is uncertain too, even at long wavelengths. In a magnet one shift for all transitions is crude, and those within an ion's own shell, which colour many such crystals, are missing. Local fields would lower the index and the absorption most for light polarised perpendicular to its chains. r²SCAN+rVV10 misplaces the f levels of Eu, so the transitions from or to them are unreliable.", "The remaining notes are on the crystal's structure and ground state.", "The crystal's relaxation moved far from the starting structure.", "Its volume ends 6% smaller than in the measured structure from which it began. The calculation leaves out thermal and zero-point expansion.", "Its Eu has a moment of about 6 μB, which marks it as trivalent, or nearly so. The real trivalent ion has no moment in its ground state, since its orbital moment, which is left out here, cancels its spin. r²SCAN+rVV10 also puts its one empty majority-spin 4f level at or just above the Fermi level, which closes any real gap or makes it far too narrow.", "The magnetic order is undecided, since the lowest states are too close to rank with confidence."]}, "run_times": {"this_property": ["HSE06 single point with band energies (78 atoms, 12 k-points, bands at 7 k-points, spin-polarised): 2.7 min on 32 vCPUs (AMD EPYC).", "r²SCAN+rVV10 single point with independent-particle optics (78 atoms, 64 k-points, 376 bands, k·p interpolation between the k-points, spin-polarised): 4.8 min on 16 vCPUs (AMD EPYC).", "r²SCAN+rVV10 single point with independent-particle optics (78 atoms, 64 k-points, 1 k-point for the optics, 117 empty bands, spin-polarised): 15 min on 16 vCPUs (AMD EPYC).", "Together these used 6.7 vCPU-hours."]}}